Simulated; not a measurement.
{"formula": "HfSe2", "space_group": "P-3m1", "property": "point defect", "of": {"defect": "O on Se's site"}, "method": {"name": "r²SCAN+rVV10 supercell at one k-point, searched from several starting structures in PBEsol, corrected for its size, and set against HSE06's band edges, with the energies of the states that are stable or nearly so from a larger supercell of 108 atoms", "program": "VASP 6.6.1, with our DFT code for the band edges and the permittivity, and pydefect 0.10.1 for the correction", "known_error": "This sort of defect wasn't checked systematically, but donors' levels deeper than 0.1 eV were 0.4 eV from measured ones on average, and anion vacancies' 0.6 eV; formation energies were 0.5 eV off for Schottky and Frenkel pairs, nearly all in halides, and a like calculation of neutral oxygen vacancies was 0.8 eV off; those tests had no larger supercell."}, "notes": ["Charges from +2 to −2 were calculated, in a supercell of 54 atoms whose images lie 11.3 Å apart. There, at one mean-value k-point, away from Γ, VASP relaxed 17 defect structures with PBEsol, and then, with r²SCAN+rVV10, the best at each charge that the defect held. A relaxation stops, often at its first step in the second functional, once it is predicted to gain under 4 meV more in the first or 8 meV in the second, and that gain is counted. One that runs out of steps may have up to 50 meV left. The size correction (after Kumagai and Oba) uses a static permittivity of 6 to 44 by axis.", "O₂ is taken as no richer than at 1000 K and 1 bar, and all else is at 0 K.", "An electron that might trap itself beside it wasn't sought. Only the nearest neighbours are listed, so longer bonds may be left out.", "The remaining notes are on the crystal's structure and ground state.", "With spin–orbit coupling a gap in r²SCAN+rVV10 is usually too narrow, so it needn't be nearer the real one than the gap without."], "caution": "Some of these results are doubtful; see the notes after them.", "values": {"host_band_gap_eV": 1.16, "stable_charges": [0], "transition_levels": [], "formation_energy_with_fermi_level_at_valence_band_top_eV": {"0": 0.63}, "formation_energy_with_fermi_level_in_mid_gap_eV": 0.63, "growth_for_these_energies": {"favours_the_defect": "most", "chemical_potentials_from_elements_at_0_K_eV": {"O": -5.37, "Se": -1.89}, "in_equilibrium_with": ["solid HfO₂ from the Materials Project"]}}, "structure": {"cell": {"a": 3.752, "c": 6.207}, "sites": [["Hf", "1a", 0, 0, 0], ["Se", "2d", "1/3", "2/3", 0.2511]], "relaxed_in": "r²SCAN+rVV10", "starting_structure": "a calculated one from the Materials Project"}, "ground_state": {"method": "r²SCAN+rVV10", "program": "our DFT code", "energy_above_hull_meV_per_atom": 0, "magnetic_order": "none"}, "notes_on_the_results": {"notes": ["Aligned by the mean electrostatic potential, HSE06's valence-band top lies 0.17 eV below r²SCAN+rVV10's, and its conduction-band bottom 0.18 eV above r²SCAN+rVV10's, whose gap is 0.81 eV with the supercell's settings. These values leave out spin–orbit coupling, which narrows the ground state's gap by 0.18 eV. Unless it is said below, a deep level stays put while those edges move, so its depth changes by that edge's shift.", "With r²SCAN+rVV10, VASP also relaxed the states that are stable or nearly so in a larger supercell, of 108 atoms whose images lie 14.4 Å apart, and corrected them likewise. That changed their energies by 0.00 eV at 0. The results include those changes, while the structures and any other state's energy are the first cell's. Counting from the valence-band top, the first cell alone gave no level in the gap.", "The defect is neutral at every Fermi level, with no level in the gap.", "At a charge of 0, it has 3 Hf at 2.10 Å, where Se had 3 Hf at 2.67 Å, and lies 0.9 Å off the site.", "With the Fermi level at the valence-band top, the formation energy is 2.99 eV at a charge of +2. By these runs that charge is never stable, and in a larger cell the defect may not keep it.", "The remaining notes are on the crystal's structure and ground state.", "At its size, the gap in r²SCAN+rVV10 is typically 20 to 40% too narrow, by our tests, and can be under half the real one."]}, "run_times": {"this_property": ["Our DFT code, r²SCAN single point, 2 runs (3 atoms): 5 s (144 k-points) and 8 s (600 k-points) on 4 vCPUs (AMD EPYC).", "Our DFT code, r²SCAN single point with band energies, 4 runs (3 atoms): from 5 s (320 k-points, bands at 15 k-points) to 7 s (320 k-points, bands at 207 k-points) on 4 vCPUs (AMD EPYC), summing to 23 s.", "Our DFT code, HSE06 single point with band energies (3 atoms, 243 k-points, bands at 4 k-points): 40 s on 16 vCPUs (AMD EPYC).", "Our DFT code, r²SCAN DFPT Γ-point phonons, permittivity and Born charges with their ground state (3 atoms, 243 k-points, 1,125-point k-mesh for the density and further k-points of its own for the field's response): 58 s on 4 vCPUs (AMD EPYC).", "pydefect, finite-size charge corrections, 16 runs: 2 to 3 s each on 4 vCPUs, summing to 34 s.", "Its runs, timed or not, include those on the perfect crystal, and any on an element, but not those behind its hull of competing phases."]}}